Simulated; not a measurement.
{"formula": "V2RuPt", "space_group": "C2/m", "property": "altermagnetism and spin splitting", "method": {"name": "r²SCAN", "program": "dft", "known_error": "Its classing of a given order agreed with a second analysis for all 137 antiferromagnets in our tests, so it is as sure as the calculated order and structure."}, "notes": ["In the calculated order, spins are opposed in all of the V–V pairs at 2.35 Å and in none at 2.72 Å. The real crystal's pattern can be another.", "The values leave out spin–orbit coupling."], "caution": "The crystal's structure or ground state is in some doubt; see the notes after the results.", "structure": {"cell": {"a": 8.889, "b": 5.648, "c": 4.416, "beta": 98.21}, "sites": [["V", "8j", 0.1001, 0.2412, 0.2045], ["Ru", "4i", 0.1417, 0, 0.7222], ["Pt", "4i", 0.3572, 0, 0.289]], "relaxed_in": "r²SCAN", "starting_structure": "a calculated one from the Alexandria database"}, "values": {"is_altermagnet": false, "largest_spin_moment_within_a_sphere_μB": 0.38}, "ground_state": {"method": "r²SCAN", "program": "dft", "energy_above_hull_meV_per_atom": 39, "magnetic_order": "antiferromagnetic", "kind_of_order_is_decided_in_this_method": false}, "notes_on_the_results": {"notes": ["It isn't an altermagnet, since a translation takes one spin's atoms to the other's, which makes the two spins' bands the same at every k-point. None of the orders that were searched is one.", "The remaining notes are on the crystal's structure and ground state.", "The magnetic order is undecided, since the lowest states are too close to rank with confidence. DFT often gives a metal weak moments that the real one lacks, so this one's may not be real."]}}